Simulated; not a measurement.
{"formula": "BaLa2S4", "space_group": "I-42d", "property": "Raman spectrum", "method": {"name": "harmonic modes at Γ, from force constants by displacements in r²SCAN+rVV10, and Born charges and Raman tensors by perturbation theory in r²SCAN, with Placzek's formula for a powder's areas at 532 nm and 300 K, off resonance", "program": "The DFT code, with our own scripts for the modes, their symmetries and their areas", "known_error": "In our tests on 40 insulators, half of 110 measured Raman lines were met within 1.4%, and nine in ten within 7%; the line of largest area was the one that is measured strongest in 8 of 10 crystals (whose spectra we took from memory), and no efficiency was set against a measured one."}, "notes": ["Strongest means of largest area. Widths aren't calculated, and a narrow line may stand taller.", "Only a few kinds of bond are examined in naming a mode's motion, so it may also stretch others.", "Stability away from Γ wasn't calculated.", "The remaining notes are on the crystal's structure and ground state.", "The gap in r²SCAN+rVV10 is typically 20 to 30% too narrow, by our tests."], "caution": "Some of these results are doubtful; see the notes after them.", "structure": {"cell": {"a": 8.939, "c": 8.878}, "sites": [["Ba", "4a", 0, 0, 0], ["La", "8d", 0.3734, 0.25, 0.125], ["S", "16e", 0.0774, 0.1692, 0.3119]], "relaxed_in": "r²SCAN+rVV10", "starting_structure": "a calculated one from the Materials Project"}, "values": {"lines_allowed_by_symmetry": 24, "strongest_line_cm-1": 178, "strongest_line_percent_of_area": 39, "strongest_line_efficiency_1e-9_per_cm_per_sr": 410, "total_efficiency_1e-9_per_cm_per_sr": 1100, "lines": [{"frequency_cm-1": 77, "symmetry": "A1", "area_percent_of_strongest": 34, "kinetic_energy_and_motion": "La 100%"}, {"frequency_cm-1": 78, "symmetry": "E", "area_percent_of_strongest": 2, "kinetic_energy_and_motion": "La 55%, Ba 39%"}, {"frequency_cm-1": 82, "symmetry": "B2", "area_percent_of_strongest": "<1", "kinetic_energy_and_motion": "La 79%, Ba 19%"}, {"frequency_cm-1": 89, "symmetry": "B1", "area_percent_of_strongest": 8, "kinetic_energy_and_motion": "Ba 55%, La 45%"}, {"frequency_cm-1": 96, "symmetry": "E", "area_percent_of_strongest": 2, "kinetic_energy_and_motion": "Ba 46%, La 43%"}, {"frequency_cm-1": 114, "symmetry": "B1", "area_percent_of_strongest": "<1", "kinetic_energy_and_motion": "La 55%, Ba 44%"}, {"frequency_cm-1": 123, "symmetry": "E", "area_percent_of_strongest": "<1", "kinetic_energy_and_motion": "Ba 48%, La 39%"}, {"frequency_cm-1": 128, "symmetry": "E", "area_percent_of_strongest": 2, "kinetic_energy_and_motion": "La 60%, S 30%"}, {"frequency_cm-1": 129, "symmetry": "B2", "area_percent_of_strongest": 4, "kinetic_energy_and_motion": "S 43%, Ba 40%, La 16%"}, {"frequency_cm-1": 149, "symmetry": "B2", "area_percent_of_strongest": 14, "kinetic_energy_and_motion": "S 56%, La 29%; stretches La–S"}, {"frequency_cm-1": 151, "symmetry": "E", "area_percent_of_strongest": 6, "kinetic_energy_and_motion": "S 76%, La 21%; stretches La–S"}, {"frequency_cm-1": 175, "symmetry": "E", "area_percent_of_strongest": 16, "kinetic_energy_and_motion": "S 76%, La 20%; stretches La–S"}, {"frequency_cm-1": 178, "symmetry": "A1", "area_percent_of_strongest": 100, "kinetic_energy_and_motion": "S 100%; stretches La–S"}, {"frequency_cm-1": 187, "symmetry": "E", "area_percent_of_strongest": 8, "kinetic_energy_and_motion": "S 80%, Ba 17%; stretches Ba–S"}, {"frequency_cm-1": 195, "symmetry": "B2", "area_percent_of_strongest": "<1", "kinetic_energy_and_motion": "S 78%, La 21%; stretches La–S"}, {"frequency_cm-1": 211, "symmetry": "E", "area_percent_of_strongest": 4, "kinetic_energy_and_motion": "S 89%; stretches Ba–S and La–S"}, {"frequency_cm-1": 220, "symmetry": "B1", "area_percent_of_strongest": 2, "kinetic_energy_and_motion": "S 100%; stretches La–S"}, {"frequency_cm-1": 223, "symmetry": "E", "area_percent_of_strongest": 17, "kinetic_energy_and_motion": "S 97%; stretches La–S"}, {"frequency_cm-1": 227, "symmetry": "B2", "area_percent_of_strongest": 7, "kinetic_energy_and_motion": "S 96%; stretches Ba–S and La–S"}, {"frequency_cm-1": 239, "symmetry": "B1", "area_percent_of_strongest": 1, "kinetic_energy_and_motion": "S 99%"}, {"frequency_cm-1": 251, "symmetry": "A1", "area_percent_of_strongest": 10, "kinetic_energy_and_motion": "S 100%"}, {"frequency_cm-1": 267, "symmetry": "A1", "area_percent_of_strongest": 11, "kinetic_energy_and_motion": "S 100%"}, {"frequency_cm-1": 271, "symmetry": "E", "area_percent_of_strongest": "<1", "kinetic_energy_and_motion": "S 99%; stretches La–S"}, {"frequency_cm-1": 282, "symmetry": "B1", "area_percent_of_strongest": 7, "kinetic_energy_and_motion": "S 99%"}], "optical_modes_by_where_symmetry_allows_them": {"Raman": "4A1 + 5B1", "Raman and infrared": "5B2 + 10E", "neither Raman nor infrared": "5A2"}, "mean_electronic_permittivity": 6.58}, "ground_state": {"method": "r²SCAN+rVV10", "program": "dft", "energy_above_hull_meV_per_atom": 0, "magnetic_order": "none"}, "notes_on_the_results": {"notes": ["In the vibration at 178 cm⁻¹, with the largest move of an atom taken as 0.1 Å, the first-order changes of length include −0.07 to +0.07 Å for La–S (2.91 to 3.21 Å long, and changing most at 3.21) and −0.05 to +0.06 Å for Ba–S (3.09 to 3.23 Å long).", "With a least direct gap of only 2.49 eV in r²SCAN+rVV10, the Raman strengths are rough, and in our test a gap of 1.2 eV gave ZnO the wrong strongest line. They grow fast as a gap narrows, so any error in the gap shows in them, and a laser of 2.33 eV that is near the real gap, or above it, gives other strengths, by resonance.", "Polar modes are given at their transverse frequencies, with only the Raman area that is scattered within about 15 cm⁻¹ of those. Their longitudinal and oblique waves scatter at other frequencies, up to 304 cm⁻¹, and are left out of the lines, the total and the shares."]}, "run_times": {"this_property": ["r²SCAN+rVV10 finite-difference Γ-point phonons with their ground state (14 atoms, 45 k-points): 93 s on 16 vCPUs (Intel Xeon).", "r²SCAN DFPT permittivity and Born charges with their ground state (14 atoms, 45 k-points, further k-points of its own for the field's response): 20 s on 16 vCPUs (Intel Xeon).", "r²SCAN DFPT Raman tensors and χ⁽²⁾ with their ground state (14 atoms, 3×3×3 k-mesh, further k-points of its own for the field's response): 2.0 min on 16 vCPUs (Intel Xeon).", "Together these used 63 vCPU-minutes."]}}